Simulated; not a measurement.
{"formula": "La3Zn2Al3", "space_group": "Cmcm", "property": "electric field gradients and quadrupole couplings", "method": {"name": "r²SCAN", "program": "dft", "known_error": "In our tests on 74 crystals, 83 quadrupole couplings of various elements lay typically 10% from the measured ones, and within 25% four times in five, though small ones can be far off."}, "notes": ["The gradients are for atoms at rest. Vzz is the tensor's principal value of largest size. A coupling is the size of eQVzz/h, for the isotope's tabulated quadrupole moment Q (Stone, IAEA, INDC(NDS)-0833, 2021). A site's number counts its element's sites in the structure's order."], "caution": "Some of these results are doubtful; see the notes after them.", "values": {"sites": {"La1": {"Vzz_1e21_V_per_m2": -5.16, "asymmetry": 0.81, "isotope": "139La", "quadrupole_coupling_size_MHz": 25.7, "highest_NQR_line_MHz": 5.12}, "La2": {"Vzz_1e21_V_per_m2": 10.6, "asymmetry": 0.0, "isotope": "139La", "quadrupole_coupling_size_MHz": 52.9, "highest_NQR_line_MHz": 11.3}, "Zn": {"Vzz_1e21_V_per_m2": 1.98, "asymmetry": 0.05, "isotope": "67Zn", "quadrupole_coupling_size_MHz": 5.83, "highest_NQR_line_MHz": 1.75}, "Al1": {"Vzz_1e21_V_per_m2": 0.9, "asymmetry": 0.98, "isotope": "27Al", "quadrupole_coupling_size_MHz": 3.19, "highest_NQR_line_MHz": 0.848}, "Al2": {"Vzz_1e21_V_per_m2": 0.89, "asymmetry": 0.9, "Vzz_axis": "at 79° to its shortest bond (to Zn)", "isotope": "27Al", "quadrupole_coupling_size_MHz": 3.17, "highest_NQR_line_MHz": 0.852}}}, "structure": {"cell": {"a": 4.694, "b": 10.895, "c": 15.408}, "sites": [["La", "4c", 0, 0.1148, 0.25], ["La", "8f", 0, 0.3959, 0.1076], ["Zn", "8f", 0, 0.3024, 0.5972], ["Al", "4c", 0, 0.8151, 0.25], ["Al", "8f", 0, 0.1138, 0.0353]], "relaxed_in": "r²SCAN", "starting_structure": "a calculated one from the Alexandria database"}, "ground_state": {"method": "r²SCAN", "program": "dft", "energy_above_hull_meV_per_atom": 23, "magnetic_order": "none"}, "notes_on_the_results": {"notes": ["By Löwdin's projections, Al1's p orbital along the axis of Vzz holds 0.89 electrons, and the two across it 0.89 each on average; Al2's p orbital along the axis of Vzz holds 0.82 electrons, and the two across it 0.90 each on average. These counts move charge from anions to cations, so they compare only between sites with like neighbours, and to about 0.03 electron. In our tests an imbalance of under 0.2 electron followed the gradient poorly.", "At La1, La2 and Zn, a coarser mesh of k-points may change the gradient by up to a quarter, or by 0.04 × 10²¹ V/m² where it is small.", "Where the asymmetry is near 1, Vzz's sign and axis say little."]}, "run_times": {"this_property": ["r²SCAN single point with electric field gradients, 2 runs (16 atoms): 16 s (288 k-points) and 22 s (480 k-points) on 16 vCPUs (AMD EPYC).", "r²SCAN single point (16 atoms, 288 k-points): 21 s on 16 vCPUs (AMD EPYC).", "Together these used 16 vCPU-minutes."]}}